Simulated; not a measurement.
{"formula": "C6H4ClCu2N5", "space_group": "Cc", "property": "band gap", "method": {"name": "HSE06, without phonons or spin–orbit coupling, but for the values that name the coupling", "program": "dft", "known_error": "In our tests on 80 compounds of Cu or Ag, HSE06 missed the measured gap by 0.35 eV on average, and was usually too narrow."}, "notes": ["Coordinates of k are in the reciprocal axes of the conventional cell.", "The remaining notes are on the crystal's structure and ground state.", "r²SCAN binds monovalent Cu in halides too weakly against divalent Cu and the metal, by 0.3 to 0.5 eV for each Cu atom in our tests against measurement. So it makes the real CuCl, CuBr and CuI unstable, and halides with less Cu too stable."], "caution": "The crystal's structure or ground state is in some doubt; see the notes after the results.", "values": {"band_gap_eV": 2.44, "gap_type": "indirect", "valence_top_at": "zone-boundary point k = (1, 0, 0)", "conduction_bottom_at": "zone-boundary point k = (0.5, 0.5, 0)", "least_direct_gap_eV": 2.55, "least_direct_gap_at": "zone-boundary point k = (0.5, 0.5, 0)", "band_gap_with_spin_orbit_eV": 2.41}, "structure": {"cell": {"a": 19.553, "b": 3.513, "c": 11.466, "beta": 102.85}, "sites": [["Cu", "4a", 0, -0.0065, 0], ["Cu", "4a", 0.0946, 0.1666, 0.3139], ["C", "4a", 0.2098, 0.0634, 0.2103], ["C", "4a", 0.2408, 0.3329, 0.3982], ["C", "4a", 0.277, 0.1069, 0.1939], ["C", "4a", 0.3099, 0.378, 0.3897], ["C", "4a", 0.3285, 0.2734, 0.2835], ["C", "4a", 0.3961, 0.3547, 0.2563], ["N", "4a", 0.1907, 0.1827, 0.3103], ["N", "4a", 0.4033, 0.3359, 0.143], ["N", "4a", 0.4555, 0.4804, 0.3289], ["N", "4a", 0.4675, 0.4541, 0.1449], ["N", "4a", 0.4998, 0.4603, 0.7565], ["H", "4a", 0.169, 0.0656, 0.6423], ["H", "4a", 0.2231, 0.4288, 0.4765], ["H", "4a", 0.2898, 0.0153, 0.1112], ["H", "4a", 0.347, 0.5072, 0.4633], ["Cl", "4a", 0.0857, 0.5085, 0.5003]], "relaxed_in": "r²SCAN+rVV10", "starting_structure": "a measured one from the Crystallography Open Database"}, "ground_state": {"method": "r²SCAN+rVV10", "program": "dft", "energy_above_hull_meV_per_atom": 270, "band_gap_eV": 1.3, "magnetic_order": "none"}, "notes_on_the_results": {"notes": ["The gap with spin–orbit coupling is HSE06's, less the 0.03 eV that the coupling takes from the gap in r²SCAN on this structure.", "The remaining notes are on the crystal's structure and ground state.", "Its volume ends 6% smaller than in the measured structure from which it began."]}, "run_times": {"this_property": ["HSE06 single point with band energies (36 atoms, 60 k-points, bands at 4 k-points): 65 s on 32 vCPUs (AMD EPYC).", "r²SCAN single point, 2 runs (36 atoms): 9 s (40 k-points) and 21 s (144 k-points) on 16 vCPUs (AMD EPYC).", "r²SCAN single point with band energies, 2 runs (36 atoms, 40 k-points): 16 s (bands at 20 k-points) and 22 s (bands at 63 k-points) on 16 vCPUs (AMD EPYC).", "r²SCAN+SOC single point with band energies (36 atoms, 40 k-points, with a search for the band edges over many further k-points): 93 s on 16 vCPUs (AMD EPYC).", "Together these used 78 vCPU-minutes.", "Of these, the runs added for a study of the band edges with spin–orbit coupling (methods run: r²SCAN, r²SCAN+SOC) used 43 vCPU-minutes.", "A calculation may also rest on runs that weren't added for it."]}}